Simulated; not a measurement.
{"material": "amorphous Ga₀.₉Sc₀.₁O₁.₅ on 4H-SiC", "family": "amorphous insulators on GaN and silicon carbide", "design": {"channel": "4H-SiC", "host": "Ga", "guest": "Sc", "share": 0.1, "nitrogen": 0}, "what": "one periodic stack of amorphous Ga₀.₉Sc₀.₁O₁.₅ and 4H-SiC(0001), with two interfaces", "formula": "Ga41Sc5C120H24O81Si120", "method": "Quenched from the melt with the learned potential PET-MAD, and partly relaxed in r²SCAN with the channel's inner planes held. The barriers use this stack's line-up, HSE06 edges for the channel, and dielectric-dependent PBE0 edges for the vibrating glass. The channel is two mirrored halves, whose backs are capped with hydrogen and face each other across a gap.", "check_against_measurements": {"summary": "Barriers for holes were compared with 18 photoemission values from three groups, mostly of simple oxides on GaN. A change of insulator within one group's values was 0.63 eV off, against 1.03 eV for predicting no change, but among the metal oxides alone it was hardly better than predicting no change. Barriers for electrons failed the same check (1.6 eV off, no better than no change), and oxynitrides, the interface's own dipole and the other properties are unchecked.", "properties": {"barrier for holes": {"bar": "missed, with an error in a change of 0.63 eV, where 0.5 was allowed and predicting no change gives 1.03", "least_change_taken_as_resolved": "0.65 eV"}}, "failed": {"barrier for electrons": "an error in a change of 1.63 eV, against a bar of 0.50 and 1.60 for predicting no change"}}, "known_limit": "Against 12 measured cases on GaN and SiC, ten of this method's conduction edges were within about 0.8 eV, as often high as low. MgO's was about 3 eV too low, and that of an oxide of Al and Ti 1.5 eV too high. So a change in the barrier for electrons between insulators was no better than predicting none.", "caveats": ["By our own rule, a cell is partly crystallised if its cations' strongest Bragg peak is over half a perfect crystal's. Glassy ones have 0.15 to 0.4 of it, and some lie between.", "The hybrid's gaps of these glasses can miss those of real films by about 2 eV either way. Silica's is 9.9 eV against a measured 8.9 (Afanas'ev and Stesmans, 2000), and MgO's barriers on GaN are 2.3 eV for holes and 0.1 for electrons, against a measured 1.2 and 2.8 (Supardan and colleagues, 2019)."], "quench_ps": 13.8, "partly_crystallised": false, "strongest_bragg_peak_of_the_cations": 0.257, "barriers_ev": {"electrons": -1.294, "holes": 3.026}, "r2scan_gap_at_one_k_point_ev": 1.427, "largest_force_left_ev_angstrom": 0.099, "structure_from_learned_potential": {"lattice_angstrom": [[9.228, 5.328, 0.0], [-9.228, 5.328, 0.0], [0.0, 0.0, 45.695]], "sites_fractional": [["Si", 0.9995, 0.506, 0.6008], ["Si", 0.166, 0.8389, 0.5995], ["Si", 0.9976, 0.0028, 0.6003], ["Si", 0.1684, 0.3387, 0.6007], ["Si", 0.331, 0.6693, 0.5987], ["Si", 0.3346, 0.1678, 0.6015], ["Si", 0.4994, 0.5074, 0.5996], ["Si", 0.6638, 0.8367, 0.5985], ["Si", 0.4984, 0.0033, 0.599], ["Si", 0.6686, 0.3402, 0.6005], ["Si", 0.8316, 0.6709, 0.5987], ["Si", 0.8311, 0.169, 0.6005], ["C", 0.1651, 0.6705, 0.586], ["C", 0.3327, 0.0026, 0.5855], ["C", 0.1669, 0.1694, 0.5873], ["C", 0.3326, 0.5038, 0.5853], ["C", 0.4979, 0.8364, 0.5854], ["C", 0.5, 0.338, 0.5873], ["C", 0.6662, 0.6711, 0.5852], ["C", 0.832, 0.0036, 0.5859], ["C", 0.6658, 0.1711, 0.5863], ["C", 0.8336, 0.5044, 0.5859], ["C", 0.9993, 0.8372, 0.5859], ["C", 0.9989, 0.337, 0.5873], ["Si", 0.1661, 0.6671, 0.5447], ["Si", 0.3331, 0.0005, 0.5446], ["Si", 0.1669, 0.1671, 0.5455], ["Si", 0.3331, 0.5003, 0.5445], ["Si", 0.4995, 0.8337, 0.5443], ["Si", 0.4998, 0.3339, 0.5454], ["Si", 0.6665, 0.6672, 0.5443], ["Si", 0.8334, 0.0008, 0.5447], ["Si", 0.6666, 0.1676, 0.5449], ["Si", 0.8334, 0.5005, 0.5448], ["Si", 1.0, 0.8341, 0.5447], ["Si", 0.9997, 0.334, 0.5454], ["C", 0.1667, 0.5, 0.531], ["C", 0.3333, 0.8333, 0.531], ["C", 0.1667, 1.0, 0.531], ["C", 0.3333, 0.3333, 0.531], ["C", 0.5, 0.6667, 0.531], ["C", 0.5, 0.1667, 0.531], ["C", 0.6667, 0.5, 0.531], ["C", 0.8333, 0.8333, 0.531], ["C", 0.6667, 1.0, 0.531], ["C", 0.8333, 0.3333, 0.531], ["C", 0.0, 0.6667, 0.531], ["C", 0.0, 0.1667, 0.531], ["Si", 0.1667, 0.5, 0.4895], ["Si", 0.3333, 0.8333, 0.4895], ["Si", 0.1667, 1.0, 0.4895], ["Si", 0.3333, 0.3333, 0.4895], ["Si", 0.5, 0.6667, 0.4895], ["Si", 0.5, 0.1667, 0.4895], ["Si", 0.6667, 0.5, 0.4895], ["Si", 0.8333, 0.8333, 0.4895], ["Si", 0.6667, 1.0, 0.4895], ["Si", 0.8333, 0.3333, 0.4895], ["Si", 0.0, 0.6667, 0.4895], ["Si", 0.0, 0.1667, 0.4895], ["C", 0.1667, 0.6667, 0.4757], ["C", 0.3333, 0.0, 0.4757], ["C", 0.1667, 0.1667, 0.4757], ["C", 0.3333, 0.5, 0.4757], ["C", 0.5, 0.8333, 0.4757], ["C", 0.5, 0.3333, 0.4757], ["C", 0.6667, 0.6667, 0.4757], ["C", 0.8333, 0.0, 0.4757], ["C", 0.6667, 0.1667, 0.4757], ["C", 0.8333, 0.5, 0.4757], ["C", 0.0, 0.8333, 0.4757], ["C", 0.0, 0.3333, 0.4757], ["Si", 0.1667, 0.6667, 0.4344], ["Si", 0.3333, 0.0, 0.4344], ["Si", 0.1667, 0.1667, 0.4344], ["Si", 0.3333, 0.5, 0.4344], ["Si", 0.5, 0.8333, 0.4344], ["Si", 0.5, 0.3333, 0.4344], ["Si", 0.6667, 0.6667, 0.4344], ["Si", 0.8333, 0.0, 0.4344], ["Si", 0.6667, 0.1667, 0.4344], ["Si", 0.8333, 0.5, 0.4344], ["Si", 0.0, 0.8333, 0.4344], ["Si", 0.0, 0.3333, 0.4344], ["C", 1.0, 0.5, 0.4208], ["C", 0.1667, 0.8333, 0.4208], ["C", 0.0, 0.0, 0.4208], ["C", 0.1667, 0.3333, 0.4208], ["C", 0.3333, 0.6667, 0.4208], ["C", 0.3333, 0.1667, 0.4208], ["C", 0.5, 0.5, 0.4208], ["C", 0.6667, 0.8333, 0.4208], ["C", 0.5, 1.0, 0.4208], ["C", 0.6667, 0.3333, 0.4208], ["C", 0.8333, 0.6667, 0.4208], ["C", 0.8333, 0.1667, 0.4208], ["Si", 1.0, 0.5, 0.3793], ["Si", 0.1667, 0.8333, 0.3793], ["Si", 0.0, 0.0, 0.3793], ["Si", 0.1667, 0.3333, 0.3793], ["Si", 0.3333, 0.6667, 0.3793], ["Si", 0.3333, 0.1667, 0.3793], ["Si", 0.5, 0.5, 0.3793], ["Si", 0.6667, 0.8333, 0.3793], ["Si", 0.5, 1.0, 0.3793], ["Si", 0.6667, 0.3333, 0.3793], ["Si", 0.8333, 0.6667, 0.3793], ["Si", 0.8333, 0.1667, 0.3793], ["C", 0.1667, 0.6667, 0.3655], ["C", 0.3333, 0.0, 0.3655], ["C", 0.1667, 0.1667, 0.3655], ["C", 0.3333, 0.5, 0.3655], ["C", 0.5, 0.8333, 0.3655], ["C", 0.5, 0.3333, 0.3655], ["C", 0.6667, 0.6667, 0.3655], ["C", 0.8333, 0.0, 0.3655], ["C", 0.6667, 0.1667, 0.3655], ["C", 0.8333, 0.5, 0.3655], ["C", 0.0, 0.8333, 0.3655], ["C", 0.0, 0.3333, 0.3655], ["H", 0.1667, 0.6667, 0.3421], ["H", 0.3333, 0.0, 0.3421], ["H", 0.1667, 0.1667, 0.3421], ["H", 0.3333, 0.5, 0.3421], ["H", 0.5, 0.8333, 0.3421], ["H", 0.5, 0.3333, 0.3421], ["H", 0.6667, 0.6667, 0.3421], ["H", 0.8333, 0.0, 0.3421], ["H", 0.6667, 0.1667, 0.3421], ["H", 0.8333, 0.5, 0.3421], ["H", 0.0, 0.8333, 0.3421], ["H", 0.0, 0.3333, 0.3421], ["Si", 0.0031, 0.5012, 0.9989], ["Si", 0.17, 0.8309, 0.0024], ["Si", 0.0098, 0.9997, 0.9971], ["Si", 0.1666, 0.3315, 0.0], ["Si", 0.3351, 0.6628, 0.9999], ["Si", 0.3367, 0.1681, 0.0008], ["Si", 0.5013, 0.5001, 0.9993], ["Si", 0.6702, 0.8376, 0.9987], ["Si", 0.5005, 0.0016, 0.0006], ["Si", 0.6686, 0.3355, 0.9997], ["Si", 0.8348, 0.6664, 0.0005], ["Si", 0.8353, 0.1677, 0.9979], ["C", 0.1704, 0.6643, 0.0142], ["C", 0.3348, 0.0009, 0.0147], ["C", 0.1689, 0.1661, 0.0136], ["C", 0.3353, 0.4987, 0.0137], ["C", 0.5007, 0.8331, 0.0134], ["C", 0.5022, 0.3353, 0.0138], ["C", 0.6677, 0.6679, 0.0127], ["C", 0.84, 0.0015, 0.0116], ["C", 0.6684, 0.1679, 0.0132], ["C", 0.8353, 0.5002, 0.0136], ["C", 0.0015, 0.8321, 0.0139], ["C", 0.0003, 0.3336, 0.013], ["Si", 0.1673, 0.6658, 0.0552], ["Si", 0.3337, 0.0003, 0.0556], ["Si", 0.1664, 0.1661, 0.0548], ["Si", 0.3337, 0.4998, 0.055], ["Si", 0.5, 0.8332, 0.0548], ["Si", 0.5003, 0.3339, 0.0551], ["Si", 0.6667, 0.667, 0.0546], ["Si", 0.8351, 0.0005, 0.0539], ["Si", 0.6673, 0.1671, 0.0547], ["Si", 0.8338, 0.4998, 0.0549], ["Si", 0.9998, 0.8334, 0.055], ["Si", 0.9996, 0.3332, 0.0545], ["C", 0.1667, 0.5, 0.0688], ["C", 0.3333, 0.8333, 0.0688], ["C", 0.1667, 1.0, 0.0688], ["C", 0.3333, 0.3333, 0.0688], ["C", 0.5, 0.6667, 0.0688], ["C", 0.5, 0.1667, 0.0688], ["C", 0.6667, 0.5, 0.0688], ["C", 0.8333, 0.8333, 0.0688], ["C", 0.6667, 1.0, 0.0688], ["C", 0.8333, 0.3333, 0.0688], ["C", 0.0, 0.6667, 0.0688], ["C", 0.0, 0.1667, 0.0688], ["Si", 0.1667, 0.5, 0.1102], ["Si", 0.3333, 0.8333, 0.1102], ["Si", 0.1667, 1.0, 0.1102], ["Si", 0.3333, 0.3333, 0.1102], ["Si", 0.5, 0.6667, 0.1102], ["Si", 0.5, 0.1667, 0.1102], ["Si", 0.6667, 0.5, 0.1102], ["Si", 0.8333, 0.8333, 0.1102], ["Si", 0.6667, 1.0, 0.1102], ["Si", 0.8333, 0.3333, 0.1102], ["Si", 0.0, 0.6667, 0.1102], ["Si", 0.0, 0.1667, 0.1102], ["C", 0.1667, 0.6667, 0.124], ["C", 0.3333, 0.0, 0.124], ["C", 0.1667, 0.1667, 0.124], ["C", 0.3333, 0.5, 0.124], ["C", 0.5, 0.8333, 0.124], ["C", 0.5, 0.3333, 0.124], ["C", 0.6667, 0.6667, 0.124], ["C", 0.8333, 0.0, 0.124], ["C", 0.6667, 0.1667, 0.124], ["C", 0.8333, 0.5, 0.124], ["C", 0.0, 0.8333, 0.124], ["C", 0.0, 0.3333, 0.124], ["Si", 0.1667, 0.6667, 0.1653], ["Si", 0.3333, 0.0, 0.1653], ["Si", 0.1667, 0.1667, 0.1653], ["Si", 0.3333, 0.5, 0.1653], ["Si", 0.5, 0.8333, 0.1653], ["Si", 0.5, 0.3333, 0.1653], ["Si", 0.6667, 0.6667, 0.1653], ["Si", 0.8333, 0.0, 0.1653], ["Si", 0.6667, 0.1667, 0.1653], ["Si", 0.8333, 0.5, 0.1653], ["Si", 0.0, 0.8333, 0.1653], ["Si", 0.0, 0.3333, 0.1653], ["C", 1.0, 0.5, 0.179], ["C", 0.1667, 0.8333, 0.179], ["C", 0.0, 0.0, 0.179], ["C", 0.1667, 0.3333, 0.179], ["C", 0.3333, 0.6667, 0.179], ["C", 0.3333, 0.1667, 0.179], ["C", 0.5, 0.5, 0.179], ["C", 0.6667, 0.8333, 0.179], ["C", 0.5, 1.0, 0.179], ["C", 0.6667, 0.3333, 0.179], ["C", 0.8333, 0.6667, 0.179], ["C", 0.8333, 0.1667, 0.179], ["Si", 1.0, 0.5, 0.2204], ["Si", 0.1667, 0.8333, 0.2204], ["Si", 0.0, 0.0, 0.2204], ["Si", 0.1667, 0.3333, 0.2204], ["Si", 0.3333, 0.6667, 0.2204], ["Si", 0.3333, 0.1667, 0.2204], ["Si", 0.5, 0.5, 0.2204], ["Si", 0.6667, 0.8333, 0.2204], ["Si", 0.5, 1.0, 0.2204], ["Si", 0.6667, 0.3333, 0.2204], ["Si", 0.8333, 0.6667, 0.2204], ["Si", 0.8333, 0.1667, 0.2204], ["C", 0.1667, 0.6667, 0.2342], ["C", 0.3333, 0.0, 0.2342], ["C", 0.1667, 0.1667, 0.2342], ["C", 0.3333, 0.5, 0.2342], ["C", 0.5, 0.8333, 0.2342], ["C", 0.5, 0.3333, 0.2342], ["C", 0.6667, 0.6667, 0.2342], ["C", 0.8333, 0.0, 0.2342], ["C", 0.6667, 0.1667, 0.2342], ["C", 0.8333, 0.5, 0.2342], ["C", 0.0, 0.8333, 0.2342], ["C", 0.0, 0.3333, 0.2342], ["H", 0.1667, 0.6667, 0.2576], ["H", 0.3333, 0.0, 0.2576], ["H", 0.1667, 0.1667, 0.2576], ["H", 0.3333, 0.5, 0.2576], ["H", 0.5, 0.8333, 0.2576], ["H", 0.5, 0.3333, 0.2576], ["H", 0.6667, 0.6667, 0.2576], ["H", 0.8333, 0.0, 0.2576], ["H", 0.6667, 0.1667, 0.2576], ["H", 0.8333, 0.5, 0.2576], ["H", 0.0, 0.8333, 0.2576], ["H", 0.0, 0.3333, 0.2576], ["Ga", 0.5766, 0.3694, 0.8755], ["O", 0.7696, 0.2664, 0.8001], ["O", 0.6527, 0.4214, 0.783], ["O", 0.1083, 0.8077, 0.7811], ["O", 0.3486, 0.6563, 0.9626], ["O", 0.0853, 0.8233, 0.9183], ["Ga", 0.992, 0.856, 0.6655], ["Ga", 0.3162, 0.0082, 0.6629], ["O", 0.0112, 0.5191, 0.9637], ["Ga", 0.7115, 0.8254, 0.7931], ["Ga", 0.4935, 0.8461, 0.6612], ["O", 0.928, 0.5476, 0.7631], ["O", 0.0988, 0.0897, 0.8684], ["Sc", 0.6561, 0.1774, 0.665], ["O", 0.4757, 0.8588, 0.9097], ["O", 0.3202, 0.8324, 0.6781], ["O", 0.4973, 0.5767, 0.7357], ["Ga", 0.8937, 0.4493, 0.8878], ["Ga", 0.9059, 0.6932, 0.7812], ["O", 0.229, 0.9048, 0.8553], ["Ga", 0.3735, 0.8976, 0.8318], ["O", 0.3449, 0.1554, 0.6365], ["Ga", 0.8177, 0.8536, 0.9055], ["Ga", 0.0986, 0.3288, 0.7495], ["Ga", 0.6654, 0.6914, 0.6594], ["Sc", 0.1329, 0.6204, 0.7799], ["O", 0.7172, 0.849, 0.8666], ["Ga", 0.5212, 0.474, 0.7046], ["O", 0.8638, 0.6206, 0.8202], ["O", 0.1714, 0.8244, 0.9667], ["O", 0.9813, 0.9928, 0.6359], ["Ga", 0.1492, 0.6727, 0.6629], ["O", 0.3726, 0.3582, 0.7782], ["O", 0.3447, 0.1606, 0.9647], ["O", 0.3557, 0.0619, 0.9166], ["Ga", 0.8242, 0.5188, 0.6622], ["O", 0.1833, 0.3555, 0.6358], ["Ga", 0.7517, 0.4199, 0.8167], ["O", 0.4974, 0.001, 0.6352], ["O", 0.694, 0.9802, 0.7964], ["O", 0.1596, 0.0172, 0.6828], ["O", 0.3179, 0.0637, 0.7473], ["O", 0.619, 0.1453, 0.7475], ["O", 0.4941, 0.9981, 0.9646], ["O", 0.3422, 0.3744, 0.6847], ["O", 0.473, 0.1115, 0.6901], ["O", 0.5976, 0.5299, 0.8531], ["Ga", 0.6803, 0.54, 0.9363], ["Ga", 0.5151, 0.2083, 0.9394], ["Ga", 0.4779, 0.0367, 0.892], ["O", 0.9465, 0.3232, 0.9017], ["Sc", 0.088, 0.2576, 0.8891], ["O", 0.1694, 0.5257, 0.6862], ["Ga", 0.4507, 0.0189, 0.7258], ["O", 0.2137, 0.5298, 0.7532], ["Ga", 0.8118, 0.1653, 0.9243], ["O", 0.8153, 0.3648, 0.6873], ["O", 0.8244, 0.8536, 0.679], ["O", 0.5517, 0.3735, 0.9145], ["O", 0.8349, 0.6618, 0.964], ["O", 0.052, 0.2373, 0.7862], ["O", 0.4462, 0.1875, 0.8619], ["O", 0.1859, 0.2334, 0.7311], ["O", 0.1636, 0.8452, 0.6357], ["Ga", 0.9374, 0.271, 0.8129], ["O", 0.0732, 0.6038, 0.8719], ["O", 0.9995, 0.5255, 0.6367], ["Ga", 0.4472, 0.5458, 0.8367], ["O", 0.8555, 0.5495, 0.9151], ["O", 0.0516, 0.4714, 0.8158], ["O", 0.6699, 0.6846, 0.9158], ["O", 0.9149, 0.7962, 0.8744], ["Ga", 0.906, 0.0026, 0.8505], ["O", 0.0393, 0.9965, 0.9619], ["Ga", 0.3281, 0.5047, 0.6575], ["O", 0.8332, 0.1734, 0.9629], ["Ga", 0.5356, 0.8114, 0.8763], ["O", 0.2656, 0.4048, 0.9068], ["O", 0.2639, 0.3877, 0.8366], ["O", 0.5461, 0.6416, 0.803], ["Ga", 0.1962, 0.9856, 0.9442], ["O", 0.5201, 0.9637, 0.8581], ["O", 0.4808, 0.6749, 0.6803], ["Ga", 0.8386, 0.0255, 0.6634], ["O", 0.9379, 0.1867, 0.847], ["O", 0.8875, 0.0515, 0.907], ["O", 0.8182, 0.1576, 0.6363], ["O", 0.4012, 0.8381, 0.7382], ["O", 0.4985, 0.4994, 0.9625], ["O", 0.6788, 0.5496, 0.6815], ["Ga", 0.9866, 0.3586, 0.6938], ["O", 0.2174, 0.0996, 0.8117], ["Ga", 0.5641, 0.5323, 0.771], ["Ga", 0.1707, 0.1947, 0.6896], ["Sc", 0.7545, 0.365, 0.7451], ["O", 0.5017, 0.5337, 0.635], ["O", 0.6607, 0.0004, 0.6802], ["O", 0.5465, 0.3531, 0.7299], ["Sc", 0.363, 0.6561, 0.7214], ["O", 0.4307, 0.0233, 0.8008], ["O", 0.3268, 0.6705, 0.635], ["O", 0.9909, 0.6864, 0.6791], ["Ga", 0.4974, 0.839, 0.9486], ["O", 0.7624, 0.7235, 0.767], ["O", 0.3848, 0.6467, 0.8599], ["O", 0.6599, 0.3445, 0.9639], ["O", 0.2776, 0.7214, 0.8149], ["O", 0.6599, 0.8458, 0.9631], ["O", 0.861, 0.8682, 0.8202], ["Ga", 0.6155, 0.0845, 0.7848], ["O", 0.6876, 0.3495, 0.6364], ["O", 0.8208, 0.6705, 0.6348], ["O", 0.6435, 0.1668, 0.9127], ["O", 0.996, 0.1908, 0.6834], ["O", 0.6513, 0.8344, 0.6346], ["O", 0.7486, 0.3885, 0.8584], ["Ga", 0.7805, 0.6989, 0.8455], ["Ga", 0.0775, 0.7791, 0.8799], ["Ga", 0.9974, 0.6625, 0.9445], ["O", 0.1727, 0.3363, 0.9648], ["Ga", 0.3241, 0.4683, 0.9436], ["O", 0.9377, 0.3193, 0.7334], ["Ga", 0.2234, 0.2735, 0.8042], ["Ga", 0.191, 0.5809, 0.8441], ["Ga", 0.2546, 0.0918, 0.8523], ["Ga", 0.3603, 0.252, 0.7452], ["Ga", 0.2552, 0.992, 0.784]]}, "structure_after_r2scan": {"lattice_angstrom": [[9.228, 5.328, 0.0], [-9.228, 5.328, 0.0], [0.0, 0.0, 45.695]], "sites_fractional": [["Si", 0.9992, 0.5036, 0.6007], ["Si", 0.1654, 0.8368, 0.5993], ["Si", 0.9973, 0.001, 0.6001], ["Si", 0.1684, 0.3363, 0.6007], ["Si", 0.3308, 0.6674, 0.5987], ["Si", 0.3344, 0.1662, 0.6015], ["Si", 0.4997, 0.5051, 0.5994], ["Si", 0.6637, 0.8347, 0.5985], ["Si", 0.4977, 0.0011, 0.5989], ["Si", 0.6687, 0.3381, 0.6005], ["Si", 0.8316, 0.6689, 0.5986], ["Si", 0.8309, 0.1668, 0.6005], ["C", 0.165, 0.6687, 0.5863], ["C", 0.3323, 0.0009, 0.5857], ["C", 0.1668, 0.1677, 0.5874], ["C", 0.3325, 0.502, 0.5855], ["C", 0.4977, 0.8345, 0.5856], ["C", 0.5001, 0.3362, 0.5874], ["C", 0.6663, 0.6695, 0.5853], ["C", 0.8317, 0.0017, 0.586], ["C", 0.6654, 0.1692, 0.5865], ["C", 0.8336, 0.5027, 0.586], ["C", 0.999, 0.8354, 0.586], ["C", 0.999, 0.3351, 0.5876], ["Si", 0.1661, 0.6668, 0.5447], ["Si", 0.333, 0.0001, 0.5446], ["Si", 0.1668, 0.1668, 0.5454], ["Si", 0.333, 0.5, 0.5445], ["Si", 0.4994, 0.8334, 0.5443], ["Si", 0.4998, 0.3336, 0.5453], ["Si", 0.6666, 0.667, 0.5443], ["Si", 0.8332, 0.0005, 0.5447], ["Si", 0.6665, 0.1673, 0.5449], ["Si", 0.8334, 0.5002, 0.5447], ["Si", 1.0, 0.8338, 0.5446], ["Si", 0.9997, 0.3336, 0.5454], ["C", 0.1667, 0.5, 0.531], ["C", 0.3333, 0.8333, 0.531], ["C", 0.1667, 1.0, 0.531], ["C", 0.3333, 0.3333, 0.531], ["C", 0.5, 0.6667, 0.531], ["C", 0.5, 0.1667, 0.531], ["C", 0.6667, 0.5, 0.531], ["C", 0.8333, 0.8333, 0.531], ["C", 0.6667, 1.0, 0.531], ["C", 0.8333, 0.3333, 0.531], ["C", 0.0, 0.6667, 0.531], ["C", 0.0, 0.1667, 0.531], ["Si", 0.1667, 0.5, 0.4895], ["Si", 0.3333, 0.8333, 0.4895], ["Si", 0.1667, 1.0, 0.4895], ["Si", 0.3333, 0.3333, 0.4895], ["Si", 0.5, 0.6667, 0.4895], ["Si", 0.5, 0.1667, 0.4895], ["Si", 0.6667, 0.5, 0.4895], ["Si", 0.8333, 0.8333, 0.4895], ["Si", 0.6667, 1.0, 0.4895], ["Si", 0.8333, 0.3333, 0.4895], ["Si", 0.0, 0.6667, 0.4895], ["Si", 0.0, 0.1667, 0.4895], ["C", 0.1667, 0.6667, 0.4757], ["C", 0.3333, 0.0, 0.4757], ["C", 0.1667, 0.1667, 0.4757], ["C", 0.3333, 0.5, 0.4757], ["C", 0.5, 0.8333, 0.4757], ["C", 0.5, 0.3333, 0.4757], ["C", 0.6667, 0.6667, 0.4757], ["C", 0.8333, 0.0, 0.4757], ["C", 0.6667, 0.1667, 0.4757], ["C", 0.8333, 0.5, 0.4757], ["C", 0.0, 0.8333, 0.4757], ["C", 0.0, 0.3333, 0.4757], ["Si", 0.1667, 0.6667, 0.4344], ["Si", 0.3333, 0.0, 0.4344], ["Si", 0.1667, 0.1667, 0.4344], ["Si", 0.3333, 0.5, 0.4344], ["Si", 0.5, 0.8333, 0.4344], ["Si", 0.5, 0.3333, 0.4344], ["Si", 0.6667, 0.6667, 0.4344], ["Si", 0.8333, 0.0, 0.4344], ["Si", 0.6667, 0.1667, 0.4344], ["Si", 0.8333, 0.5, 0.4344], ["Si", 0.0, 0.8333, 0.4344], ["Si", 0.0, 0.3333, 0.4344], ["C", 1.0, 0.5, 0.4208], ["C", 0.1667, 0.8333, 0.4208], ["C", 0.0, 0.0, 0.4208], ["C", 0.1667, 0.3333, 0.4208], ["C", 0.3333, 0.6667, 0.4208], ["C", 0.3333, 0.1667, 0.4208], ["C", 0.5, 0.5, 0.4208], ["C", 0.6667, 0.8333, 0.4208], ["C", 0.5, 1.0, 0.4208], ["C", 0.6667, 0.3333, 0.4208], ["C", 0.8333, 0.6667, 0.4208], ["C", 0.8333, 0.1667, 0.4208], ["Si", 1.0, 0.5, 0.3793], ["Si", 0.1667, 0.8333, 0.3793], ["Si", 0.0, 0.0, 0.3793], ["Si", 0.1667, 0.3333, 0.3793], ["Si", 0.3333, 0.6667, 0.3793], ["Si", 0.3333, 0.1667, 0.3793], ["Si", 0.5, 0.5, 0.3793], ["Si", 0.6667, 0.8333, 0.3793], ["Si", 0.5, 1.0, 0.3793], ["Si", 0.6667, 0.3333, 0.3793], ["Si", 0.8333, 0.6667, 0.3793], ["Si", 0.8333, 0.1667, 0.3793], ["C", 0.1667, 0.6667, 0.3655], ["C", 0.3333, 0.0, 0.3655], ["C", 0.1667, 0.1667, 0.3655], ["C", 0.3333, 0.5, 0.3655], ["C", 0.5, 0.8333, 0.3655], ["C", 0.5, 0.3333, 0.3655], ["C", 0.6667, 0.6667, 0.3655], ["C", 0.8333, 0.0, 0.3655], ["C", 0.6667, 0.1667, 0.3655], ["C", 0.8333, 0.5, 0.3655], ["C", 0.0, 0.8333, 0.3655], ["C", 0.0, 0.3333, 0.3655], ["H", 0.1667, 0.6667, 0.3421], ["H", 0.3333, 0.0, 0.3421], ["H", 0.1667, 0.1667, 0.3421], ["H", 0.3333, 0.5, 0.3421], ["H", 0.5, 0.8333, 0.3421], ["H", 0.5, 0.3333, 0.3421], ["H", 0.6667, 0.6667, 0.3421], ["H", 0.8333, 0.0, 0.3421], ["H", 0.6667, 0.1667, 0.3421], ["H", 0.8333, 0.5, 0.3421], ["H", 0.0, 0.8333, 0.3421], ["H", 0.0, 0.3333, 0.3421], ["Si", 0.0016, 0.4986, 0.9993], ["Si", 0.1681, 0.828, 0.0024], ["Si", 0.0084, 0.9976, 0.9974], ["Si", 0.1651, 0.3291, 0.0003], ["Si", 0.333, 0.6598, 0.0003], ["Si", 0.3349, 0.1651, 0.0009], ["Si", 0.4991, 0.4968, 0.9997], ["Si", 0.669, 0.8352, 0.9986], ["Si", 0.4991, 0.9992, 0.0009], ["Si", 0.6669, 0.333, 1.0], ["Si", 0.833, 0.6637, 0.0006], ["Si", 0.8342, 0.1657, 0.9982], ["C", 0.169, 0.6623, 0.0143], ["C", 0.3334, 0.9983, 0.0146], ["C", 0.168, 0.1643, 0.0136], ["C", 0.3338, 0.4963, 0.0139], ["C", 0.4996, 0.831, 0.0132], ["C", 0.5007, 0.3326, 0.0138], ["C", 0.6662, 0.6659, 0.0125], ["C", 0.8385, 0.9994, 0.0116], ["C", 0.6672, 0.1657, 0.0132], ["C", 0.8338, 0.4978, 0.0137], ["C", 0.0001, 0.8297, 0.0139], ["C", 0.9991, 0.3313, 0.0132], ["Si", 0.1671, 0.6654, 0.0553], ["Si", 0.3333, 0.9998, 0.0556], ["Si", 0.1664, 0.1659, 0.0548], ["Si", 0.3334, 0.4993, 0.0551], ["Si", 0.4997, 0.8328, 0.0549], ["Si", 0.4998, 0.3333, 0.0551], ["Si", 0.6665, 0.6667, 0.0546], ["Si", 0.8349, 0.0, 0.0539], ["Si", 0.667, 0.1668, 0.0547], ["Si", 0.8334, 0.4992, 0.055], ["Si", 0.9995, 0.8329, 0.055], ["Si", 0.9994, 0.3328, 0.0546], ["C", 0.1667, 0.5, 0.0688], ["C", 0.3333, 0.8333, 0.0688], ["C", 0.1667, 1.0, 0.0688], ["C", 0.3333, 0.3333, 0.0688], ["C", 0.5, 0.6667, 0.0688], ["C", 0.5, 0.1667, 0.0688], ["C", 0.6667, 0.5, 0.0688], ["C", 0.8333, 0.8333, 0.0688], ["C", 0.6667, 1.0, 0.0688], ["C", 0.8333, 0.3333, 0.0688], ["C", 0.0, 0.6667, 0.0688], ["C", 0.0, 0.1667, 0.0688], ["Si", 0.1667, 0.5, 0.1102], ["Si", 0.3333, 0.8333, 0.1102], ["Si", 0.1667, 1.0, 0.1102], ["Si", 0.3333, 0.3333, 0.1102], ["Si", 0.5, 0.6667, 0.1102], ["Si", 0.5, 0.1667, 0.1102], ["Si", 0.6667, 0.5, 0.1102], ["Si", 0.8333, 0.8333, 0.1102], ["Si", 0.6667, 1.0, 0.1102], ["Si", 0.8333, 0.3333, 0.1102], ["Si", 0.0, 0.6667, 0.1102], ["Si", 0.0, 0.1667, 0.1102], ["C", 0.1667, 0.6667, 0.124], ["C", 0.3333, 0.0, 0.124], ["C", 0.1667, 0.1667, 0.124], ["C", 0.3333, 0.5, 0.124], ["C", 0.5, 0.8333, 0.124], ["C", 0.5, 0.3333, 0.124], ["C", 0.6667, 0.6667, 0.124], ["C", 0.8333, 0.0, 0.124], ["C", 0.6667, 0.1667, 0.124], ["C", 0.8333, 0.5, 0.124], ["C", 0.0, 0.8333, 0.124], ["C", 0.0, 0.3333, 0.124], ["Si", 0.1667, 0.6667, 0.1653], ["Si", 0.3333, 0.0, 0.1653], ["Si", 0.1667, 0.1667, 0.1653], ["Si", 0.3333, 0.5, 0.1653], ["Si", 0.5, 0.8333, 0.1653], ["Si", 0.5, 0.3333, 0.1653], ["Si", 0.6667, 0.6667, 0.1653], ["Si", 0.8333, 0.0, 0.1653], ["Si", 0.6667, 0.1667, 0.1653], ["Si", 0.8333, 0.5, 0.1653], ["Si", 0.0, 0.8333, 0.1653], ["Si", 0.0, 0.3333, 0.1653], ["C", 1.0, 0.5, 0.179], ["C", 0.1667, 0.8333, 0.179], ["C", 0.0, 0.0, 0.179], ["C", 0.1667, 0.3333, 0.179], ["C", 0.3333, 0.6667, 0.179], ["C", 0.3333, 0.1667, 0.179], ["C", 0.5, 0.5, 0.179], ["C", 0.6667, 0.8333, 0.179], ["C", 0.5, 1.0, 0.179], ["C", 0.6667, 0.3333, 0.179], ["C", 0.8333, 0.6667, 0.179], ["C", 0.8333, 0.1667, 0.179], ["Si", 1.0, 0.5, 0.2204], ["Si", 0.1667, 0.8333, 0.2204], ["Si", 0.0, 0.0, 0.2204], ["Si", 0.1667, 0.3333, 0.2204], ["Si", 0.3333, 0.6667, 0.2204], ["Si", 0.3333, 0.1667, 0.2204], ["Si", 0.5, 0.5, 0.2204], ["Si", 0.6667, 0.8333, 0.2204], ["Si", 0.5, 1.0, 0.2204], ["Si", 0.6667, 0.3333, 0.2204], ["Si", 0.8333, 0.6667, 0.2204], ["Si", 0.8333, 0.1667, 0.2204], ["C", 0.1667, 0.6667, 0.2342], ["C", 0.3333, 0.0, 0.2342], ["C", 0.1667, 0.1667, 0.2342], ["C", 0.3333, 0.5, 0.2342], ["C", 0.5, 0.8333, 0.2342], ["C", 0.5, 0.3333, 0.2342], ["C", 0.6667, 0.6667, 0.2342], ["C", 0.8333, 0.0, 0.2342], ["C", 0.6667, 0.1667, 0.2342], ["C", 0.8333, 0.5, 0.2342], ["C", 0.0, 0.8333, 0.2342], ["C", 0.0, 0.3333, 0.2342], ["H", 0.1667, 0.6667, 0.2576], ["H", 0.3333, 0.0, 0.2576], ["H", 0.1667, 0.1667, 0.2576], ["H", 0.3333, 0.5, 0.2576], ["H", 0.5, 0.8333, 0.2576], ["H", 0.5, 0.3333, 0.2576], ["H", 0.6667, 0.6667, 0.2576], ["H", 0.8333, 0.0, 0.2576], ["H", 0.6667, 0.1667, 0.2576], ["H", 0.8333, 0.5, 0.2576], ["H", 0.0, 0.8333, 0.2576], ["H", 0.0, 0.3333, 0.2576], ["Ga", 0.5723, 0.3534, 0.8757], ["O", 0.7667, 0.2425, 0.8018], ["O", 0.6478, 0.4013, 0.7835], ["O", 0.1029, 0.7864, 0.7794], ["O", 0.3462, 0.6516, 0.9628], ["O", 0.073, 0.8167, 0.9185], ["Ga", 0.9928, 0.85, 0.6645], ["Ga", 0.3174, 0.0036, 0.6619], ["O", 0.0099, 0.5147, 0.964], ["Ga", 0.7002, 0.7992, 0.7927], ["Ga", 0.4928, 0.8395, 0.661], ["O", 0.9231, 0.5224, 0.7626], ["O", 0.0905, 0.0666, 0.8693], ["Sc", 0.6555, 0.171, 0.6641], ["O", 0.4642, 0.8404, 0.9097], ["O", 0.3205, 0.8284, 0.6782], ["O", 0.495, 0.5626, 0.7359], ["Ga", 0.8901, 0.4362, 0.8886], ["Ga", 0.9012, 0.6692, 0.7799], ["O", 0.2239, 0.8946, 0.8557], ["Ga", 0.3661, 0.8889, 0.8315], ["O", 0.3452, 0.1536, 0.6366], ["Ga", 0.8059, 0.8365, 0.9067], ["Ga", 0.0959, 0.3099, 0.7488], ["Ga", 0.6674, 0.6859, 0.6591], ["Sc", 0.1283, 0.5994, 0.78], ["O", 0.7107, 0.8444, 0.8697], ["Ga", 0.5212, 0.4653, 0.7042], ["O", 0.8659, 0.5984, 0.8192], ["O", 0.1688, 0.8192, 0.9666], ["O", 0.98, 0.9886, 0.6359], ["Ga", 0.1499, 0.6679, 0.6628], ["O", 0.3673, 0.3343, 0.7761], ["O", 0.3423, 0.1546, 0.9646], ["O", 0.35, 0.0468, 0.9169], ["Ga", 0.8254, 0.5142, 0.6617], ["O", 0.184, 0.3511, 0.636], ["Ga", 0.747, 0.3968, 0.8162], ["O", 0.4947, 0.9964, 0.6354], ["O", 0.6883, 0.9573, 0.7935], ["O", 0.1601, 0.0104, 0.6822], ["O", 0.3166, 0.0454, 0.7457], ["O", 0.6185, 0.1318, 0.7466], ["O", 0.493, 0.9955, 0.9645], ["O", 0.341, 0.3692, 0.6848], ["O", 0.4736, 0.1051, 0.6899], ["O", 0.5963, 0.517, 0.8539], ["Ga", 0.673, 0.5214, 0.9375], ["Ga", 0.5112, 0.1917, 0.9403], ["Ga", 0.4702, 0.0198, 0.8922], ["O", 0.94, 0.3062, 0.9013], ["Sc", 0.0801, 0.2339, 0.8913], ["O", 0.168, 0.52, 0.6865], ["Ga", 0.4502, 0.0018, 0.724], ["O", 0.2099, 0.5113, 0.7532], ["Ga", 0.8066, 0.1505, 0.9249], ["O", 0.8139, 0.3587, 0.6887], ["O", 0.8253, 0.8473, 0.679], ["O", 0.547, 0.3559, 0.9146], ["O", 0.8314, 0.6549, 0.9641], ["O", 0.0513, 0.2223, 0.7859], ["O", 0.4412, 0.1731, 0.8617], ["O", 0.1818, 0.2161, 0.7297], ["O", 0.1622, 0.8412, 0.6359], ["Ga", 0.9373, 0.251, 0.8137], ["O", 0.0683, 0.5952, 0.8728], ["O", 0.9987, 0.5209, 0.637], ["Ga", 0.4404, 0.5205, 0.8366], ["O", 0.8515, 0.5357, 0.9157], ["O", 0.0563, 0.4512, 0.817], ["O", 0.6621, 0.6651, 0.9166], ["O", 0.904, 0.7779, 0.8741], ["Ga", 0.8962, 0.978, 0.8516], ["O", 0.0377, 0.9932, 0.9623], ["Ga", 0.3313, 0.5004, 0.6568], ["O", 0.8312, 0.1721, 0.9631], ["Ga", 0.5232, 0.7915, 0.8763], ["O", 0.2574, 0.3891, 0.9073], ["O", 0.275, 0.3456, 0.8373], ["O", 0.5348, 0.6162, 0.8025], ["Ga", 0.1909, 0.9789, 0.9445], ["O", 0.5081, 0.9436, 0.8583], ["O", 0.4806, 0.6685, 0.6806], ["Ga", 0.8367, 0.0171, 0.6627], ["O", 0.934, 0.1639, 0.8474], ["O", 0.8863, 0.0368, 0.9095], ["O", 0.8161, 0.1526, 0.6364], ["O", 0.4027, 0.824, 0.738], ["O", 0.4942, 0.4914, 0.9627], ["O", 0.6796, 0.5434, 0.6815], ["Ga", 0.9871, 0.3509, 0.693], ["O", 0.2086, 0.0724, 0.8104], ["Ga", 0.5582, 0.5077, 0.7705], ["Ga", 0.1695, 0.1873, 0.6875], ["Sc", 0.7572, 0.3465, 0.7406], ["O", 0.5032, 0.5305, 0.6351], ["O", 0.6598, 0.9944, 0.6801], ["O", 0.5462, 0.3426, 0.7293], ["Sc", 0.3613, 0.6408, 0.7213], ["O", 0.4283, 0.0066, 0.7993], ["O", 0.3269, 0.667, 0.6354], ["O", 0.9911, 0.6807, 0.6792], ["Ga", 0.4925, 0.833, 0.9489], ["O", 0.7561, 0.6991, 0.7672], ["O", 0.3753, 0.6238, 0.8588], ["O", 0.6559, 0.3392, 0.9639], ["O", 0.2673, 0.7108, 0.8153], ["O", 0.6576, 0.8434, 0.9628], ["O", 0.8418, 0.8409, 0.8214], ["Ga", 0.6146, 0.068, 0.7838], ["O", 0.6893, 0.3462, 0.6366], ["O", 0.8222, 0.668, 0.6349], ["O", 0.6368, 0.1483, 0.913], ["O", 0.9944, 0.1832, 0.6826], ["O", 0.6515, 0.8306, 0.6349], ["O", 0.7457, 0.3755, 0.8587], ["Ga", 0.781, 0.6722, 0.8446], ["Ga", 0.0725, 0.7723, 0.8804], ["Ga", 0.9927, 0.6556, 0.945], ["O", 0.17, 0.3325, 0.965], ["Ga", 0.3211, 0.4613, 0.9438], ["O", 0.936, 0.3031, 0.7325], ["Ga", 0.222, 0.2497, 0.8028], ["Ga", 0.1844, 0.5759, 0.845], ["Ga", 0.2502, 0.084, 0.8515], ["Ga", 0.3569, 0.2323, 0.7427], ["Ga", 0.2514, 0.9707, 0.7821]]}, "definitions": "The barrier for holes is the channel's valence edge less the insulator's, and that for electrons is the insulator's conduction edge less the channel's. By our own rule, the glass's valence edge passes over one filled level for every 20 anions, which in oxides usually puts it 0.2 to 0.7 eV under the highest, and with nitrogen can put it further. Its conduction edge passes over up to as many empty levels that are spread over fewer than ten atoms.", "run_times": ["r²SCAN and HSE06 on the channel's crystal (8 atoms): 8 s on 16 vCPUs (Intel Xeon).", "melt, quench and vibrations of the glass with PET-MAD, 6 runs (125 atoms): 2,678 to 3,683 s each on 4 vCPUs (AMD EPYC).", "r²SCAN relaxation of the glass in the DFT code, 6 runs (125 atoms): 161 to 437 s each on 16 vCPUs (AMD EPYC, Intel Xeon).", "levels of the glass in the DFT code, once with HSE06 and twice with dielectric-dependent PBE0, 6 runs (125 atoms): 468 to 979 s each on 16 vCPUs (AMD EPYC, Intel Xeon).", "melt and quench of the insulator on the channel with PET-MAD, 10 runs (295 atoms): 1,251 to 1,801 s each on 16 vCPUs (AMD EPYC, Intel Xeon).", "r²SCAN relaxation of the stack in the DFT code, 10 runs (391 atoms): 218 to 850 s each on 16 vCPUs (Intel Xeon)."]}